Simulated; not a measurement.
{"material": "amorphous Ge₂₂Te₇₈ oxide", "nominal_atomic_percent": {"Ge": 7.33, "O": 66.67, "Te": 26.0}, "how_its_cells_were_made": "The learned potential PET-MAD-S 1.6 cooled 6 melts of about 100 atoms (starting temperature 2800 to 3100 K) at 61 to 67 K/ps, with its pressure corrected to DFT's, to 45% of their starting temperature, and then to 300 K in a few ps. VASP, in r²SCAN+rVV10 without spin, then relaxed each glass's atoms and volume at 0 K. Springs kept the hot anions from pairing. So fast a quench leaves more disorder than a real glass has, and the composition may really crystallise or unmix.", "cell": "Number 4 of 6. One cell's values scatter about the glass's.", "atoms_in_the_cell": {"Ge": 7, "O": 66, "Te": 26}, "structure": {"method": "A learned potential's quench, last relaxed in r²SCAN+rVV10 by our DFT code.", "cubic_cell_side_angstrom": 11.541, "positions_angstrom": {"Ge": [[6.61, 5.26, 7.72], [9.56, 2.24, 10.01], [6.22, 10.81, 6.08], [2.11, 4.33, 6.29], [10.44, 11.11, 4.79], [4.2, 9.66, 8.03], [6.36, 3.83, 2.12]], "O": [[7.14, 9.92, 2.26], [5.78, 9.97, 9.0], [9.36, 3.08, 0.01], [0.82, 3.37, 7.05], [6.69, 0.59, 7.21], [5.87, 3.86, 6.91], [11.21, 6.77, 1.23], [3.7, 5.89, 3.93], [0.37, 4.29, 11.5], [2.52, 6.11, 1.56], [0.09, 0.03, 3.45], [6.39, 11.48, 4.48], [1.94, 0.24, 11.05], [0.79, 5.47, 3.54], [3.79, 7.52, 11.29], [2.68, 5.17, 10.39], [10.37, 3.7, 9.1], [8.14, 4.66, 8.33], [3.58, 2.42, 11.48], [7.09, 7.16, 3.75], [6.39, 3.07, 0.42], [2.58, 3.65, 4.78], [2.41, 0.15, 4.97], [6.15, 4.35, 3.95], [0.21, 10.13, 8.03], [0.44, 5.66, 8.98], [6.98, 2.28, 2.9], [10.25, 5.0, 6.75], [11.27, 0.8, 6.1], [11.28, 0.15, 0.83], [3.02, 1.69, 8.85], [7.71, 7.82, 8.57], [2.09, 8.09, 4.29], [11.01, 3.31, 4.8], [3.27, 4.09, 7.64], [9.5, 5.76, 10.75], [3.11, 10.61, 9.03], [9.47, 9.81, 0.64], [2.03, 6.1, 6.28], [9.2, 10.64, 5.98], [6.73, 6.38, 6.36], [9.12, 7.69, 5.74], [2.3, 0.59, 2.22], [9.71, 6.31, 3.4], [7.63, 5.11, 1.78], [5.98, 7.26, 1.14], [9.42, 1.0, 4.1], [8.37, 1.9, 8.75], [9.66, 9.91, 3.46], [2.54, 8.95, 7.1], [5.81, 5.9, 9.12], [4.67, 4.3, 1.71], [8.57, 10.61, 8.69], [5.39, 2.79, 9.31], [4.55, 10.47, 6.5], [11.05, 1.25, 9.87], [4.59, 7.93, 8.23], [4.71, 9.93, 0.99], [4.44, 9.79, 3.61], [7.05, 9.32, 6.48], [8.89, 0.56, 10.92], [11.43, 2.46, 2.3], [0.43, 10.03, 5.4], [8.37, 3.19, 5.22], [2.07, 8.66, 1.14], [1.56, 8.47, 9.77]], "Te": [[7.24, 0.34, 9.07], [6.62, 2.71, 4.8], [2.53, 4.72, 2.94], [1.25, 11.34, 6.65], [8.19, 6.21, 5.07], [10.17, 4.73, 0.62], [8.82, 9.16, 7.18], [5.48, 10.95, 2.65], [10.48, 3.1, 6.64], [3.32, 7.23, 5.3], [1.27, 4.14, 9.73], [1.17, 1.46, 0.97], [7.63, 7.03, 1.9], [0.96, 8.37, 8.03], [4.48, 2.59, 7.69], [9.88, 2.7, 3.39], [1.74, 10.68, 3.53], [1.87, 7.09, 11.45], [10.48, 11.05, 10.71], [9.83, 5.58, 8.68], [4.79, 3.85, 11.23], [4.02, 8.22, 1.57], [11.39, 7.1, 3.06], [8.85, 10.86, 2.07], [6.06, 7.88, 9.49], [3.61, 0.52, 10.24]]}}, "density": {"method": "The volume that VASP's r²SCAN+rVV10 gave after the learned potential's quench.", "known_error": "It was 4% from the measured density (root mean square) in 45 oxide glasses and dense films.", "g_per_cm3": 5.27}, "thermal_conductivity": {"method": "Calculated by the harmonic theory of Allen and Feldman, in r²SCAN+rVV10 without spin, by our plane-wave PAW DFT code. That relaxed the cell's atoms again at its volume, to 0.003 eV/Å, and found its force constants by perturbation theory, at 500 eV and Γ. They were interpolated to 4×4×4 wavevectors, with the long-ranged forces of the Born charges. A mode's diffusivity sums its couplings to the others by the heat flux, and we gave that sum's delta function a Gaussian's standard deviation of 0.98 meV, which is four spacings of the lower half of the modes. The modes have Bose–Einstein statistics, and the structure is frozen at every temperature. Anharmonicity, the long free paths of sound waves, any electrons' heat and a film's interfaces are left out.", "known_error": "It usually reads low, and it failed its check on films. For about 55 bulk oxide glasses at room temperature, it gave a median 0.8 of the measured value, and 0.65 to 1.1 for eight in ten. About a quarter of those were measured as diffusivities, which we multiplied by our own heat capacities. For 19 oxide and nitride films the median was 0.8 too, but that range was 0.5 to 1.6, and it predicted the changes between one laboratory's films no better than assuming none. In–Zn and In–Ga–Zn oxides read 0.45 to 0.75, and no oxide of Hf or Zr could be checked. Other temperatures are nearly unchecked, and the cold values can be much lower still, as Si₃N₄'s was at 100 K.", "at_300_k_w_per_m_k": 0.468, "along_x_y_and_z_at_300_k_w_per_m_k": [0.468, 0.409, 0.528], "by_temperature_w_per_m_k": {"100 K": 0.274, "150 K": 0.348, "200 K": 0.401, "250 K": 0.44, "300 K": 0.468, "400 K": 0.505, "500 K": 0.527, "600 K": 0.54}}, "dielectric_response": {"method": "Perturbation theory in r²SCAN+rVV10 by our DFT code, on a shifted 2×2×2 mesh, with the ions' part from the harmonic modes at Γ. One soft mode can dominate that part in a cell.", "known_error": "These weren't themselves checked against measurements. In 356 oxide cells both constants were a median 2% above those of a method in VASP, whose static constant erred by about 25% against measured oxides. That one was 1.6 to 1.8 times too high for five of nine films with much La or Zr, and only 0.4 to 0.6 of the four highest measured constants, those of Nb₂O₅, SrTa₂O₆, LaLuO₃ and a bismuth borate.", "electronic_dielectric_constant": 4.17, "static_dielectric_constant": 15.7, "mean_born_charges_e": {"Ge": 3.74, "O": -2.06, "Te": 4.22}}, "run_times": ["r²SCAN+rVV10 relaxation, perturbation theory with a field and Allen–Feldman sums in our DFT code (99 atoms): 697 s on 16 vCPUs (AMD EPYC)."]}